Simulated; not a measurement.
{"formula": "LaCu3Mn4O12", "space_group": "Im-3", "property": "electric field gradients and quadrupole couplings", "method": {"name": "r²SCAN+U (U = 3 eV on Cu and 1.7 eV on Mn)", "program": "dft", "known_error": "In our tests on 74 crystals, none a known magnet or with a U, 83 quadrupole couplings lay typically 10% from the measured ones, but small ones can be far off, and in four salts with nearly degenerate d orbitals Fe's Mössbauer splittings were mostly 1.6 to 3 times too large."}, "notes": ["The gradients are for atoms at rest. Vzz is the tensor's principal value of largest size. A coupling is the size of eQVzz/h, for the isotope's tabulated quadrupole moment Q (Stone, IAEA, INDC(NDS)-0833, 2021).", "The gradients are those of the magnetic state, whose order, uneven filling of the orbitals or slight distortion can give a site a gradient or an asymmetry that the structure's symmetry forbids. Where it makes a site's atoms differ, the largest is given. An NQR line leaves out the hyperfine field of that order, which would split it.", "The remaining notes are on the crystal's structure and ground state.", "r²SCAN+U can choose the wrong magnetic order, or give one to a crystal that really has none."], "caution": "Some of these results are doubtful; see the notes after them.", "structure": {"cell": {"a": 7.321}, "sites": [["La", "2a", 0, 0, 0], ["Cu", "6b", 0, 0.5, 0.5], ["Mn", "8c", 0.25, 0.25, 0.25], ["O", "24g", 0, 0.1822, 0.302]], "relaxed_in": "r²SCAN+U (U = 3 eV on Cu and 1.7 eV on Mn)", "starting_structure": "a calculated one from the Alexandria database"}, "values": {"sites": {"La": {"Vzz_1e21_V_per_m2": 0.0}, "Cu": {"Vzz_1e21_V_per_m2": -10.5, "asymmetry": 0.14, "Vzz_axis": "along ⟨100⟩", "isotope": "63Cu", "quadrupole_coupling_size_MHz": 55.8, "highest_NQR_line_MHz": 28.0}, "Mn": {"Vzz_1e21_V_per_m2": -0.79, "asymmetry": 0.0, "isotope": "55Mn", "quadrupole_coupling_size_MHz": 6.33, "highest_NQR_line_MHz": 1.9}, "O": {"Vzz_1e21_V_per_m2": -8.61, "asymmetry": 0.87, "isotope": "17O", "quadrupole_coupling_size_MHz": 5.33, "highest_NQR_line_MHz": 1.44}}}, "ground_state": {"method": "r²SCAN+U", "program": "dft", "energy_above_hull_meV_per_atom": 0, "magnetic_order": "ferrimagnetic"}, "notes_on_the_results": {"notes": ["Among the atoms of Cu, Vzz lies along 3 different directions.", "By Löwdin's projections, Cu's d orbitals hold 9.29 electrons, and dxy + dx²−y² − (dxz + dyz)/2 − dz² is −0.62, with z along the axis of Vzz. These counts move charge from anions to cations, so they compare only between sites with like neighbours, and to about 0.03 electron. A positive imbalance makes Vzz more positive, but uneven p orbitals, which aren't counted, often outweigh it.", "At Mn and O, a coarser mesh of k-points may change the gradient by up to a quarter, or by 0.04 × 10²¹ V/m² where it is small.", "Where the asymmetry is near 1, Vzz's sign and axis say little.", "The remaining notes are on the crystal's structure and ground state.", "The electrons with a U may settle in several states, and this is the lowest that a search found in this cell.", "The crystal comes out as a metal with its U, which suits insulators: a U favours moments, and an order of charges or orbitals that would open a gap can be missed."]}, "run_times": {"this_property": ["r²SCAN+U single point with electric field gradients, 2 runs (20 atoms, spin-polarised): 29 s (8×8×8 k-mesh) and 35 s (864 k-points) on 16 vCPUs (AMD EPYC).", "r²SCAN+U single point (20 atoms, 8×8×8 k-mesh, spin-polarised): 26 s on 16 vCPUs (AMD EPYC).", "Together these used 24 vCPU-minutes."]}}